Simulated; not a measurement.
{"formula": "Hf2TiNi2Pd2As4", "space_group": "Pm", "property": "band gap", "method": {"name": "HSE06, without phonons or spin–orbit coupling, but for the values that name the coupling", "program": "dft", "known_error": "In our tests HSE06 closed several narrow gaps, of up to 0.3 eV, and an optical one of 0.75 eV. A zero can also be false where the real crystal has a lower symmetry."}, "values": {"band_gap_eV": 0.0, "band_gap_with_spin_orbit_eV": 0.0}, "structure": {"cell": {"a": 6.38, "b": 3.806, "c": 7.434, "beta": 90.15}, "sites": [["Hf", "1a", 0, 0, 0], ["Hf", "1b", 0.0808, 0.5, 0.374], ["Ti", "1a", 0.5004, 0, 0.8654], ["Ni", "1a", 0.384, 0, 0.2477], ["Ni", "1b", 0.18, 0.5, 0.7466], ["Pd", "1a", 0.9176, 0, 0.6281], ["Pd", "1b", 0.6767, 0.5, 0.1294], ["As", "1a", 0.3199, 0, 0.5654], ["As", "1a", 0.7723, 0, 0.3208], ["As", "1b", 0.2927, 0.5, 0.0539], ["As", "1b", 0.7686, 0.5, 0.8017]], "relaxed_in": "r²SCAN", "starting_structure": "a calculated one from the Open Quantum Materials Database"}, "ground_state": {"method": "r²SCAN", "program": "dft", "energy_above_hull_meV_per_atom": 40, "band_gap_eV": 0.0, "band_gap_with_spin_orbit_eV": 0.0, "magnetic_order": "none"}, "notes_on_the_results": {"notes": ["The valence and conduction bands overlap, by at least 0.35 eV.", "When HSE06 is made self-consistent with spin–orbit coupling, any gap is still under 0.05 eV."]}, "run_times": {"this_property": ["HSE06 single point with band energies (11 atoms, 105 k-points, bands at 16 k-points): 1.8 min on 16 vCPUs (Intel Xeon).", "HSE06+SOC single point with band energies (11 atoms, 105 k-points, bands at 3 k-points): 9.4 min on 32 vCPUs (Intel Xeon).", "Together these used 5.5 vCPU-hours."]}}